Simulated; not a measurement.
{"formula": "Tl2CaCoF6", "space_group": "R-3m", "property": "relaxed structure and formation energy", "method": {"name": "r²SCAN+U (U = 2.3 eV on Co)", "program": "our DFT code", "known_error": "On oxides and halides with a U in our tests, it missed measured formation enthalpies by 0.03 eV per atom and volumes by 1% on average. Its competing phases and elements may have used any of our builds. Put on one zero, their energies agreed within 0.13 meV per atom in nine of ten, but about one magnetic run in fifty ended in another state."}, "notes": ["A learned potential took the relaxation's first steps, and DFT finished it. No distortion of lower symmetry was looked for, except any that an order of spins or orbitals brings, so the crystal may be unstable against one.", "The values with spin–orbit coupling rest on a further run, with no atom moved and the spins started along c. All the others leave it out. In our tests on six compounds, our DFT code and VASP differed by 0.01 eV per atom on average in the coupling's effect on the formation energy.", "The hull is built from a list of measured and predicted phases of these elements, in the same method. Most of those were relaxed by a learned potential and then loosely by DFT, which in a few left the potential's cell as it was.", "The energies of the metals with a U, and of O₂, F₂ and Cl₂, each have a shift that is fitted to measured formation enthalpies.", "In our tests on fluorides of Cr and Co, the method favoured the metal's higher valence by about 0.2 eV per metal atom, which bears on the energy above the hull.", "The formation energy is relative to hcp Tl, fcc Ca, Co's fitted energy and F₂'s fitted energy.", "Our list of phases has no other structure of this formula, so none was compared.", "In our tests on five chlorides and bromides, the gap in r²SCAN with a U was up to 1.5 eV too narrow. We have tested no fluoride, whose gap may be several eV too narrow.", "With spin–orbit coupling a gap in r²SCAN+U is usually too narrow, so it needn't be nearer the real one than the gap without.", "r²SCAN+U can choose the wrong magnetic order, or give one to a crystal that really has none.", "With a U, an order of the d orbitals can distort a crystal far more than it really does."], "caution": "Some of these results are doubtful; see the notes after them.", "structure": {"cell": {"a": 6.045, "c": 14.891}, "sites": [["Tl", "6c", 0, 0, 0.247], ["Ca", "3a", 0, 0, 0], ["Co", "3b", 0, 0, 0.5], ["F", "18h", 0.1611, 0.8389, 0.5781]], "relaxed_in": "r²SCAN+U (U = 2.3 eV on Co)", "before_relaxation": {"source": "a calculated one from the Alexandria database", "space_group": "I4/mmm", "cell": {"a": 6.094, "c": 8.818}, "sites": [["Tl", "4d", 0, 0.5, 0.25], ["Ca", "2a", 0, 0, 0], ["Co", "2b", 0, 0, 0.5], ["F", "4e", 0, 0, 0.2564], ["F", "8h", 0.2633, 0.2633, 0]]}}, "values": {"formation_energy_eV_per_atom": -2.751, "energy_above_hull_meV_per_atom": 11, "band_gap_eV": 3.52, "gap_is_direct": true, "least_direct_gap_eV": 3.52, "density_g_per_cm3": 6.57, "volume_Å3_per_atom": 15.71, "magnetic_order": "ferromagnetic", "kind_of_order_is_decided_in_this_method": false, "net_moment_μB_per_formula_unit": 3.0, "formation_energy_with_spin_orbit_eV_per_atom": -2.711, "band_gap_with_spin_orbit_eV": 3.29, "dimensions_of_bonding": 3, "is_polar": false, "nearest_neighbours_Å": {"Co–F": 2.05, "Ca–F": 2.23, "Tl–F": 2.97}, "neighbours": {"Tl": "12 F (3 at 2.97, 6 at 3.02 and 3 at 3.10 Å) [TlF₁₂ cuboctahedron]", "Ca": "6 F at 2.23 Å [CaF₆ octahedron]", "Co": "6 F at 2.05 Å [CoF₆ octahedron]", "F": "1 Co at 2.05 Å, 1 Ca at 2.23 Å and 4 Tl (1 at 2.97, 2 at 3.02 and 1 at 3.10 Å)"}, "shortest_distances_of_other_pairs_Å": {"Tl–Ca": 3.68, "Tl–Co": 3.69}, "lowest_mixture_of_other_formulas": [{"formula": "Tl2CoF4", "space_group": "I4/mmm", "share_of_atoms": 0.7, "formation_energy_eV_per_atom": -2.121, "structure_is_from": "the Materials Project"}, {"formula": "CaF2", "space_group": "Fm-3m", "share_of_atoms": 0.3, "formation_energy_eV_per_atom": -4.259, "structure_is_from": "the Materials Project"}], "energy_above_that_mixture_meV_per_atom": 11}, "notes_on_the_results": {"notes": ["Another state ties with parallel spins, which are shown by convention.", "The lowest orders that were compared lie within 1 meV per magnetic atom of each other, so in this method the crystal would order only below about 10 K, if at all, unless other pairs of spins couple more strongly.", "The crystal's structure is within 0.1 Å of space group Fm-3m.", "The crystal's relaxation began in space group I4/mmm with 10 atoms in the primitive cell, and didn't keep that symmetry.", "Through its 12 F, Tl shares faces with 6 Tl, 4 Ca and 4 Co, and corners with 12 Tl. Through its 6 F, Ca shares faces with 8 Tl, and corners with 6 Co. Through its 6 F, Co shares faces with 8 Tl, and corners with 6 Ca.", "The magnetic order is undecided, since the lowest states are too close to rank with confidence.", "Occupations of the d shells' natural orbitals, out of 1 for each spin, with U = 2.3 eV on Co: Co, majority 1.00 × 5 and minority 1.00 × 2, 0.08 × 2, 0.03.", "The electrons with a U may settle in several states, and this is the lowest that a search found in this cell. The orbitals with a U have less symmetry than the starting structure, and the atoms were free to follow.", "The band gap is direct, at the zone-boundary point k = (0, 0.5, 1). Both edges of the gap belong to the minority spin. The valence bands are as high at a point near k = (0.33, 0.38, 0.24), to within 0.01 eV. Here k is in the reciprocal axes of the conventional cell."]}, "run_times": {"relaxation_and_ground_state": ["The learned potential PET-OMat, first guess at the structure, which DFT may not use (10 atoms): 8 s on 4 vCPUs (AMD EPYC).", "Our DFT code, r²SCAN+U single point (10 atoms, 75 k-points, spin-polarised): 24 s on 4 vCPUs (Intel Xeon).", "Our DFT code, r²SCAN+U search for the lowest filling of the orbitals, 3 runs (10 atoms, 16 k-points, spin-polarised, light settings): 14 s to 2.2 min each on 4 vCPUs (Intel Xeon), summing to 3.1 min.", "Our DFT code, r²SCAN+U single point, 12 runs: from 8 s (10 atoms, 48 k-points, light settings) to 27 s (20 atoms, 24 k-points, spin-polarised, light settings) on 4 vCPUs (Intel Xeon), summing to 3.5 min.", "Our DFT code, r²SCAN+U single point (20 atoms, 24 k-points, spin-polarised, light settings): 12 s on 16 vCPUs (Intel Xeon).", "Our DFT code, r²SCAN+U relaxation (10 atoms, 75 k-points, spin-polarised, 7 steps): 51 s on 4 vCPUs (Intel Xeon).", "Our DFT code, r²SCAN+U relaxation, 4 runs (spin-polarised): from 13 s (10 atoms, 4×4×4 k-mesh, 7 steps) to 40 s (20 atoms, 108 k-points, 2 steps) on 16 vCPUs (Intel Xeon), summing to 1.9 min.", "Our DFT code, r²SCAN+U single point with band energies, 3 runs (10 atoms, 6×6×6 k-mesh, spin-polarised): from 11 s (bands at 30 k-points) to 27 s (bands at 67 k-points) on 16 vCPUs (Intel Xeon), summing to 59 s.", "Our DFT code, r²SCAN+U single point with band energies (10 atoms, 48 k-points, bands at 14 k-points, spin-polarised): 13 s on 4 vCPUs (Intel Xeon).", "Our DFT code, r²SCAN+U+SOC single point with band energies, 2 runs (10 atoms, 48 k-points): 16 s (bands at 14 k-points) and 30 s (with a search for the band edges over many further k-points) on 16 vCPUs (Intel Xeon).", "Together these used 94 vCPU-minutes."]}}